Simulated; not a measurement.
{"formula": "UBC", "space_group": "Cmcm", "property": "electric field gradients and quadrupole couplings", "method": {"name": "r²SCAN", "program": "dft", "known_error": "In our tests on 74 crystals, none a known magnet or with a U, 83 quadrupole couplings lay typically 10% from the measured ones, but small ones can be far off, and in four salts with nearly degenerate d orbitals Fe's Mössbauer splittings were mostly 1.6 to 3 times too large."}, "notes": ["The gradients are for atoms at rest. Vzz is the tensor's principal value of largest size. A coupling is the size of eQVzz/h, for the isotope's tabulated quadrupole moment Q (Stone, IAEA, INDC(NDS)-0833, 2021).", "Spin–orbit coupling is left out, which can move the gradients at and beside U. In our tests it moved some heavy elements' by next to nothing, and Bi's in Bi₂Se₃ by over half.", "The gradients are those of the magnetic state, whose order, uneven filling of the orbitals or slight distortion can give a site a gradient or an asymmetry that the structure's symmetry forbids. Where it makes a site's atoms differ, the largest is given. An NQR line leaves out the hyperfine field of that order, which would split it.", "The remaining notes are on the crystal's structure and ground state.", "A partly filled 5f shell has several states in r²SCAN, and a calculation can end in one that is up to 0.1 eV per atom above the lowest, with another gap and another ranking of the magnetic orders. In our tests, r²SCAN's volumes for metals with moments on uranium ran from 4% too small to 7% too large. In our tests against measurement, r²SCAN bound uranium's carbides too weakly, by 0.05 to 0.3 eV per atom, and most where they have least carbon.", "DFT can miss strong correlation in the 5f bands of uranium, so the real states at the Fermi level may be quite different.", "r²SCAN can give a metal moments that are too large, or that the real one lacks, and can choose the wrong order."], "caution": "Some of these results are doubtful; see the notes after them.", "structure": {"cell": {"a": 3.658, "b": 12.001, "c": 3.321}, "sites": [["U", "4c", 0, 0.1385, 0.25], ["B", "4c", 0, 0.4649, 0.25], ["C", "4c", 0, 0.3342, 0.25]], "relaxed_in": "r²SCAN", "starting_structure": "a calculated one from the Materials Project"}, "values": {"sites": {"U": {"Vzz_1e21_V_per_m2": null}, "B": {"Vzz_1e21_V_per_m2": -0.56, "asymmetry": 0.07, "Vzz_axis": "along b (towards a neighbouring C)", "isotope": "11B", "quadrupole_coupling_size_MHz": 0.545, "highest_NQR_line_MHz": 0.273}, "C": {"Vzz_1e21_V_per_m2": -0.52, "asymmetry": 0.16}}}, "ground_state": {"method": "r²SCAN", "program": "dft", "energy_above_hull_meV_per_atom": 0, "magnetic_order": "antiferromagnetic"}, "notes_on_the_results": {"notes": ["In 10²¹ V/m², Vzz comes out as −4.54 (asymmetry 0.32) at U. That isn't given as a value, since the f shell may be partly filled, and this calculation can't be relied on for which of its orbitals are filled.", "By Löwdin's projections, B's p orbital along the axis of Vzz holds 0.79 electrons, and the two across it 0.81 each on average. These counts move charge from anions to cations, so they compare only between sites with like neighbours, and to about 0.03 electron. In our tests an imbalance of under 0.2 electron followed the gradient poorly.", "At C, a coarser mesh of k-points may change the gradient by up to a quarter, or by 0.04 × 10²¹ V/m² where it is small.", "The remaining notes are on the crystal's structure and ground state.", "The ground state's moments on uranium are the spins alone, without the orbital moments that spin–orbit coupling brings. The real moments on uranium, and their order, may be quite different, and in many such metals they vanish."]}, "run_times": {"this_property": ["r²SCAN single point with electric field gradients, 2 runs (12 atoms, spin-polarised): 61 s (600 k-points) and 1.9 min (1,280 k-points) on 16 vCPUs (AMD EPYC).", "r²SCAN single point (12 atoms, 640 k-points, spin-polarised): 74 s on 16 vCPUs (AMD EPYC).", "Together these used 66 vCPU-minutes."]}}